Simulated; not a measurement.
{"formula": "La2Cu2Al3", "space_group": "C2/m", "property": "plasma frequency and Fermi velocity", "method": {"name": "r²SCAN", "program": "The DFT code and BoltzTraP2 26.3.1", "known_error": "In our tests on 28 metals, its plasma frequencies missed the measured ones by 13% in the median and were mostly too high, most of all in the magnets Fe and FeSn, at 1.7 and 2.6 times the measured."}, "notes": ["BoltzTraP2 interpolated the bands from 8768 irreducible k-points. The sums over the Fermi surface are at 300 K, without spin–orbit coupling. The plasma frequency is Drude's, unscreened. All electrons are taken to have one mean free path λ, which isn't calculated. Correlations that make electrons heavier are left out."], "values": {"plasma_frequency_eV": 3.47, "rms_fermi_velocity_1e5_m_per_s": 4.18, "resistivity_times_mean_free_path_1e-16_ohm_m2": 18.7, "lowest_plasma_frequency_eV": 2.97, "highest_plasma_frequency_eV": 3.74, "resistivity_times_mean_free_path_along_best_axis_1e-16_ohm_m2": 16.0, "resistivity_times_mean_free_path_along_worst_axis_1e-16_ohm_m2": 24.0}, "structure": {"cell": {"a": 11.265, "b": 4.163, "c": 7.383, "beta": 123.11}, "sites": [["La", "4i", 0.3724, 0, 0.2355], ["Cu", "4i", 0.3655, 0, 0.8014], ["Al", "2a", 0, 0, 0], ["Al", "4i", 0.1552, 0, 0.4324]], "relaxed_in": "r²SCAN", "starting_structure": "a calculated one from the Alexandria database"}, "ground_state": {"method": "r²SCAN", "program": "dft", "energy_above_hull_meV_per_atom": 33, "magnetic_order": "none"}, "notes_on_the_results": {"notes": ["The plasma frequency is 3.74 eV at 11° from the normal to the bc plane, 3.63 along b and 2.97 at 11° from c, with a root mean square of 3.47. On their own k-mesh, these sums have 0.54 states per eV and atom at the Fermi level.", "The resistivity times λ is 16.0 × 10⁻¹⁶ Ω m² at 16° from the normal to the bc plane, 17.9 along b and 24.0 at 16° from c, with a harmonic mean of 18.7."]}, "run_times": {"this_property": ["r²SCAN single point with band energies, 14 runs (7 atoms, 300 k-points): from 9 s (bands at 148 k-points) to 41 s (bands at 1,593 k-points) on 16 vCPUs, summing to 4.5 min.", "BoltzTraP2, band interpolation and Boltzmann transport, 3 runs (7 atoms, 6 bands): from 4 s (148 irreducible k-points) to 7 s (1,130 irreducible k-points) on 4 vCPUs (AMD EPYC), summing to 16 s.", "BoltzTraP2, band interpolation and Boltzmann transport, 2 runs (7 atoms, 6 bands): 39 s (3,186 irreducible k-points) and 3.2 min (8,768 irreducible k-points) on 32 vCPUs (AMD EPYC).", "Together these used 3.3 vCPU-hours."]}}